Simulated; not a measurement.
{"formula": "YRuSn", "space_group": "Pnma", "property": "orbital make-up of the electronic states", "method": {"name": "r²SCAN, with Löwdin's projections of the states", "program": "our DFT code", "known_error": "In our tests on 61 crystals, our DFT code and VASP agreed within 0.05 eV on a centre and 1 point on a share nine times in ten, but another choice of orbitals often changes a share by 10 to 60% of itself, and typically moves a centre by 0.1 eV, or by 0.3 for an early metal's d and 0.7 for a metal's p."}, "notes": ["Our DFT code projects the states on free atoms' orbitals, made orthogonal by Löwdin's method, and our own script averages over energy, so counts and shares are approximate.", "A shell's centre is the mean energy of the middle 80% of its filled states, over all its element's atoms, and its marks are the means around their 10% and 90% points. Its count includes its share of the bonds, so a formally empty shell has one too.", "Energies are from the Fermi level, and states are counted down to −12 eV, or −17 for Y 4d, Sn 5s and Sn 5p. A shell may have gaps between its marks, so its centre is a mean and needn't be a level. Weight in a distant band can pull a mark far out, and the centre too.", "Densities of states are of both spins, and are converged to about 5%, except beside narrow peaks and in dips. Those at the Fermi level are averaged over about 0.1 eV, so beside a steep edge they take in its tail.", "The rest of the states lies in shells that aren't named, such as most elements' outer s, or in no orbital, as between the atoms. Most metals' empty p shells aren't projected on, so their neighbours' counts and shares take in part of that weight.", "The d shell of Y is wide enough to take in part of the neighbours' states, so its weight in the filled states and at the Fermi level can be too high.", "These states are calculated without spin–orbit coupling, which would split Sn 5p."], "caution": "The crystal's structure or ground state is in some doubt; see the notes after the results.", "values": {"filled_shells": {"Y 4d": {"electrons_per_atom": 2.0, "centre_eV": -2.09, "lower_mark_eV": -5.9, "upper_mark_eV": -0.4}, "Ru 4d": {"electrons_per_atom": 7.6, "centre_eV": -1.68, "lower_mark_eV": -3.4, "upper_mark_eV": -0.6}, "Sn 5s": {"electrons_per_atom": 1.3, "centre_eV": -7.93, "lower_mark_eV": -9.1, "upper_mark_eV": -4.9}, "Sn 5p": {"electrons_per_atom": 2.7, "centre_eV": -3.0, "lower_mark_eV": -4.7, "upper_mark_eV": -0.7}}, "states_at_the_fermi_level_per_eV_per_atom": 0.61, "mean_states_per_eV_per_atom_in_ranges_from_the_fermi_level": {"−1.5 to 0 eV": 1.25, "−0.3 to 0 eV": 0.71, "0 to 0.3 eV": 0.57, "0 to 1.5 eV": 0.55}, "shares_at_the_fermi_level_percent": {"Ru 4d": 43, "Y 4d": 27, "Sn 5p": 22, "Sn 5s": 2, "the rest": 7}, "states_at_the_fermi_level_per_eV_per_atom_of_its_element": {"Y 4d": 0.49, "Ru 4d": 0.79, "Sn 5s": 0.033, "Sn 5p": 0.4}}, "structure": {"cell": {"a": 6.963, "b": 4.518, "c": 8.042}, "sites": [["Y", "4c", 0.0235, 0.25, 0.1858], ["Ru", "4c", 0.2672, 0.25, 0.8914], ["Sn", "4c", 0.1621, 0.25, 0.5701]], "relaxed_in": "r²SCAN", "starting_structure": "a calculated one from the Open Quantum Materials Database"}, "ground_state": {"method": "r²SCAN", "program": "our DFT code", "energy_above_hull_meV_per_atom": 62, "magnetic_order": "none"}, "notes_on_the_results": {"notes": ["Within 1.5 eV of the Fermi level the density of states, per eV and atom and averaged over about 0.1 eV, is highest (2.31) at −1.25 eV. It stays above half of that from −1.73 to −0.83 eV, which reaches beyond those 1.5 eV. Within 1.5 eV of the Fermi level it is lowest (0.47) at +0.50 eV.", "The remaining notes are on the crystal's structure and ground state.", "The crystal lies 62 meV per atom above another structure of this formula, one from Alexandria in space group P4/nmm."]}, "run_times": {"this_property": ["Our DFT code, r²SCAN single point with density of states (12 atoms, 200 k-points, 1,200-point k-mesh for the density of states): 56 s on 16 vCPUs (Intel Xeon)."]}}